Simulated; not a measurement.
{"formula": "Rb2Hg3S4", "space_group": "Ibam", "property": "point defect", "of": {"defect": "Rb vacancy"}, "method": {"name": "r²SCAN+rVV10 supercell at one k-point, searched from several starting structures in PBEsol, corrected for its size, and set against HSE06's band edges", "program": "VASP 6.6.1, with our DFT code for the band edges and the permittivity, and pydefect 0.10.1 for the correction", "known_error": "This sort of defect wasn't checked systematically, but donors' levels deeper than 0.1 eV were 0.4 eV from measured ones on average, and anion vacancies' 0.6 eV, and localised holes were up to 0.8 eV too deep; formation energies were 0.5 eV off for Schottky and Frenkel pairs, nearly all in halides, and a like calculation of neutral oxygen vacancies was 0.8 eV off."}, "notes": ["Charges from +1 to −1 were calculated, in a supercell of 54 atoms whose images lie 11.3 Å apart. There, at one mean-value k-point, away from Γ, VASP relaxed five defect structures with PBEsol, and then, with r²SCAN+rVV10, the best at each charge that the defect held. A relaxation stops, often at its first step in the second functional, once it is predicted to gain under 4 meV more in the first or 8 meV in the second, and that gain is counted. One that runs out of steps may have up to 50 meV left. The size correction (after Kumagai and Oba) uses a static permittivity of 9 to 28 by axis.", "The remaining notes are on the crystal's structure and ground state.", "The gap in r²SCAN+rVV10 is typically 20 to 30% too narrow, by our tests."], "caution": "Some of these results are doubtful; see the notes after them.", "structure": {"cell": {"a": 6.2, "b": 11.28, "c": 14.029}, "sites": [["Rb", "8j", 0.2379, 0.3797, 0], ["Hg", "4a", 0, 0, 0.25], ["Hg", "8g", 0, 0.3435, 0.25], ["S", "16k", 0.2256, 0.1316, 0.1354]], "relaxed_in": "r²SCAN+rVV10", "starting_structure": "a calculated one from the Open Quantum Materials Database"}, "values": {"host_band_gap_eV": 2.73, "stable_charges": [0, -1], "further_charges_may_be_stable": true, "transition_levels": [{"charges": "0/-1", "above_valence_band_eV": 0.46, "below_conduction_band_eV": 2.27, "kind": "hole localised at the defect"}], "formation_energy_with_fermi_level_at_valence_band_top_eV": {"0": 1.44, "-1": 1.9}, "formation_energy_with_fermi_level_in_mid_gap_eV": 0.53, "growth_for_these_energies": {"favours_the_defect": "most", "chemical_potentials_from_elements_at_0_K_eV": {"Rb": -2.45}, "in_equilibrium_with": ["solid HgS from the Materials Project", "solid Rb₂S₅ from the Materials Project"]}, "opposite_growth": {"chemical_potentials_from_elements_at_0_K_eV": {"Rb": -1.85}, "in_equilibrium_with": ["elemental Hg", "solid Rb₂HgS₂ from our own calculations"], "adds_to_formation_energy_eV": 0.61}, "unpaired_electrons": {"0": 1, "-1": 0}}, "ground_state": {"method": "r²SCAN+rVV10", "program": "our DFT code", "energy_above_hull_meV_per_atom": 0, "magnetic_order": "none"}, "notes_on_the_results": {"notes": ["Aligned by the mean electrostatic potential, HSE06's valence-band top lies 0.39 eV below r²SCAN+rVV10's, and its conduction-band bottom 0.24 eV above r²SCAN+rVV10's, whose gap is 2.11 eV with the supercell's settings. These values leave out spin–orbit coupling, which hardly changes the ground state's gap. Unless it is said below, a deep level stays put while those edges move, so its depth changes by that edge's shift.", "At the level (0/−1) the hole is localised on a pair of S that were 4.14 Å apart. Its energy is taken from the orbital that it empties, in the distorted cell with that orbital filled, since r²SCAN would spread it out, and moves with the valence-band top from r²SCAN to HSE06. In our tests holes that spread this far over their neighbours came out 0.2 to 0.3 eV too deep in a cell of the usual size. It isn't known whether the defect can turn positive, since no starting structure put a second hole into the first one's distortion.", "At a charge of −1, its 8 nearest S (at first 3.38 to 3.70 Å away) move about 0.05 Å outwards, its 4 nearest Hg (at first 3.83 to 4.10 Å away) move about 0.05 Å inwards, and its nearest Rb (at first 4.01 Å away) moves about 0.45 Å inwards. At a charge of 0 the defect has the localised hole. It is shared by two S, which close from 4.14 to 3.87 Å and hold 34% and 21% of its orbital.", "The following capture's numbers are only for information, and aren't settled, since the carrier is loosely trapped, and in GaN such a one's emission came out 0.8 eV too low. At a charge of 0 the defect can capture an electron from the conduction-band bottom, which frees 2.27 eV. The atoms then move, by 4.5 amu^½ Å in mass-weighted distance, and give 0.40 eV to phonons, so the emission peaks at 1.87 eV. Of that relaxation, 0.22 eV is the correction for the cell's size, mostly for the ions' polarisation beyond it. The motion and its forces are only those within the cell. By the forces that set off that motion, the phonons' mean energy is 19 meV, and so the Huang–Rhys factor is 20. That makes the band 0.21 eV wide at half its height in the cold, and 0.35 eV at 300 K. The two states' parabolas cross 2.2 eV up, which is the classical barrier to capture without light. Any error in HSE06's gap passes into these energies.", "By this method a hole also traps itself in the perfect crystal, by perhaps 0.24 eV, so no more than the rest of its depth binds it to the defect.", "With the Fermi level less than 0.83 eV below the conduction-band bottom its energy is below zero, so it would form until it had pushed the Fermi level back.", "HSE06 often makes so wide a gap too narrow, by a few tenths of an eV or, in the widest, by over 2 eV, so levels may lie further from one edge or both than is given, and one just inside the true gap may be missed. The edges' error also passes into the formation energies of charged states, and of those with a shallow or localised carrier."]}, "run_times": {"this_property": ["Our DFT code, r²SCAN single point, 2 runs (18 atoms): 13 s (24 k-points) and 29 s (80 k-points) on 4 vCPUs (Intel Xeon).", "Our DFT code, r²SCAN single point with band energies, 2 runs (18 atoms, 24 k-points): 11 s (bands at 33 k-points) and 16 s (bands at 59 k-points) on 16 vCPUs (Intel Xeon).", "Our DFT code, r²SCAN single point with band energies (18 atoms, 45 k-points, bands at 4 k-points): 19 s on 4 vCPUs (Intel Xeon).", "Our DFT code, HSE06 single point with band energies (18 atoms, 24 k-points, bands at 2 k-points): 3.3 min on 16 vCPUs (Intel Xeon).", "Our DFT code, r²SCAN DFPT Γ-point phonons, permittivity and Born charges with their ground state (18 atoms, 45 k-points, further k-points of its own for the field's response): 2.4 min on 16 vCPUs (Intel Xeon).", "pydefect, finite-size charge corrections, 10 runs: 2 to 4 s each on 4 vCPUs (AMD EPYC), summing to 24 s.", "Its runs, timed or not, include those on the perfect crystal, and any on an element, but not those behind its hull of competing phases."]}}